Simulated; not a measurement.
{"formula": "K2CuBr4", "space_group": "P4/mmm", "property": "magnetic ground state among collinear orders", "method": {"name": "r²SCAN+rVV10", "program": "dft", "known_error": "On insulators without a U in our tests, it told rightly whether a magnet has a net moment or is an antiferromagnet in 124 of 135, missed measured ordered moments by 0.4 μB on average, and gave an order to 9 of 22 that really have none. Its competing phases and elements may have used any of our builds. Put on one zero, their energies agreed within 0.13 meV per atom in nine of ten, but about one magnetic run in fifty ended in another state."}, "notes": ["The moments are spins alone, and a site's is that within a sphere whose radius is about 0.4 of its atom's shortest bond.", "Without a U, the gap in r²SCAN+rVV10 of a compound with moments on an open d shell can be several times too narrow."], "caution": "Some of these results are doubtful; see the notes after them.", "values": {"magnetic_order": "antiferromagnetic", "kind_of_order_is_decided_in_this_method": true, "net_moment_μB_per_formula_unit": 0.0, "site_moments_μB": {"Cu": [0.46, -0.46], "Br": [0.08, -0.08]}, "list_of_orders": [{"order": "the ground state's order (spins opposed in all of the Cu–Cu pairs at 4.19 Å and all at 7.40 Å)", "energy_meV_per_magnetic_atom": -28}, {"order": "spins opposed in none of the Cu–Cu pairs at 4.19 Å and all at 7.40 Å", "energy_meV_per_magnetic_atom": -27}, {"order": "spins opposed in all of the Cu–Cu pairs at 4.19 Å and half at 7.40 Å", "energy_meV_per_magnetic_atom": -15.1}, {"order": "spins opposed in none of the Cu–Cu pairs at 4.19 Å and half at 7.40 Å", "energy_meV_per_magnetic_atom": -14.1}, {"order": "parallel spins", "energy_meV_per_magnetic_atom": 0}]}, "structure": {"cell": {"a": 7.399, "c": 4.19}, "sites": [["K", "2e", 0, 0.5, 0.5], ["Cu", "1a", 0, 0, 0], ["Br", "4j", 0.2316, 0.2316, 0]], "relaxed_in": "r²SCAN+rVV10", "starting_structure": "a calculated one, made by putting other elements into a structure from the Materials Project or the Crystallography Open Database and relaxing it with the learned potential PET-OMat"}, "ground_state": {"method": "r²SCAN+rVV10", "program": "dft", "energy_above_hull_meV_per_atom": 20}, "notes_on_the_results": {"notes": ["By their coarse meshes of k-points, the list's energies can be several meV off.", "Learned potentials relaxed some other structures of this formula and put them higher, and DFT didn't calculate them, so one may still be lower.", "Spins are opposed in all of the Cu–Cu pairs at 4.19 Å. The spins form alternating (111) layers, 3.3 Å apart.", "This is the lowest state found from seven collinear starts. The list's distances and energies, per Cu, are from rougher runs with fewer k-points, on the structure relaxed from parallel spins. With the full k-points, and relaxed only where that promised a gain, this state lies 28 meV per Cu below parallel spins. Relaxing this order promised next to no gain, so its structure is the one to which the parallel start relaxed. The list leaves out further states, from −1.1 up.", "By our own fit to the orders' energies, the couplings compete. So a non-collinear order, which this search leaves out, may be lower."]}}